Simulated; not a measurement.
{"material": "amorphous SiO₂/largely crystalline HfO₂ with an oxide layer of 75% Sr and 25% Ge", "family": "dipole layers between amorphous silica and largely crystalline hafnia", "design": {"dopant": "Ge", "codopant": "Sr", "share": 75}, "added_cations_1e14_per_cm2": {"Ge": 1.81, "Sr": 5.44}, "method": "Learned potentials made this structure. NEP89 quenched the two films, and PET-MAD relaxed them, and then, with every mass set to 25 u, melted the middle of the stack at 5000 K, held it at 3200 K for 4.5 ps, cooled it to 1400 K in 9 ps and then to 100 K, and relaxed it. r²SCAN at 500 eV (PAW, Γ point, dipole correction) then relaxed it for up to 12 steps, towards 0.12 eV/Å. Atoms tagged 0 stayed where the potentials put them, and those tagged 2 moved as one body. The undoped stacks' and crystalline oxides' values were calculated beforehand in the DFT code, with the same PAW files. A threshold shift is the vacuum step of a blank, which is the same stack with a layer of HfO₂, less this stack's.", "check_against_measurements": "This method missed its check: for six elements, differences between mean shifts were 0.32 V off, where 0.25 was allowed and predicting no change gives 0.44. That supports a large change's direction, and not its size. The other quantities are unchecked. No measured shift was compared for Ge. Measured with Sr alone, in other stacks: the most negative of five caps of unknown dose (Kirsch et al., Applied Physics Letters, 2008), whose shifts were 0.25 to 0.6 V in size (Sivasubramani et al., VLSI Symposium 2007).", "limits": "There is no silicon channel, gate metal or fixed charge, and the layer was put at the interface by hand. The potentials have no explicit long-range electrostatics. PET-MAD's energies favour large dipoles more than r²SCAN's do, so it probably exaggerates differences between layers. The slab's free faces can set its gap. The melt's height is fixed by an assumed volume for each oxide, which the added thickness mostly repeats.", "note": "This is one small glass. Its step scatters from glass to glass by 0.6 to 1.2 V, depending on the layer, so only the mean of many is a prediction. A state's shares are as the DFT code divides it among the atoms, and another division would give other shares.", "zero_of_the_shifts": "The blank only adds HfO₂ to HfO₂, which should shift nothing, yet its vacuum step lies 0.26 ± 0.05 V from that of the stack with no layer, for an unknown cause. So the zero of these shifts is unsure by about that much, and those from the blank were mostly more negative than the measured ones.", "threshold_shift_of_all_cells_V": {"mean": -0.923, "standard_error": 0.083, "cells": 128, "mean_from_the_stack_with_no_layer": -0.659}, "r2SCAN": {"vacuum_step_hafnia_less_silica_eV": 0.093, "slab_gap_eV": 3.172, "highest_filled_state_shares": {"O": 0.94, "Si": 0.0, "Hf": 0.04, "Ge": 0.0, "Sr": 0.01}, "lowest_empty_state_shares": {"O": 0.64, "Si": 0.29, "Hf": 0.0, "Ge": 0.01, "Sr": 0.05}, "threshold_shift_V": -0.867, "largest_force_left_eV_per_angstrom": 0.096, "dopants": {"Ge": {"effective_coordination_number": 3.95, "oxygen_bond_angstrom": 1.76, "share_of_its_oxygens_on_Si": 0.12, "share_of_its_oxygens_on_Hf": 0.62}, "Sr": {"effective_coordination_number": 5.28, "oxygen_bond_angstrom": 2.539, "share_of_its_oxygens_on_Si": 0.23, "share_of_its_oxygens_on_Hf": 0.68}}, "Si_O_Si_bridges": 46, "oxygens_on_one_Si": 4, "O_O_bonds": 0}, "structure_from_the_learned_potentials": {"cell_angstrom": [10.5, 10.5, 29.0], "elements": "O O O O O O Si O O O O Si O Si O O O O O O Si Si O O O Si O O Si Si O O Si O O O Si Si O O O Si O Si O Si O O O O O Si Si Si O O Si Si O Si O Si O Si O O O Si O O O Si O O O Hf O O O Hf Hf Hf O O O Hf Hf O O O O O O O O O O O Hf O O Hf O Hf O Hf O O Hf Hf O O Hf O O Hf Hf Hf O O O O O Hf Hf Hf O O O O O O Hf O O O Hf Hf O O Hf Hf O O Ge O O O O Sr O Ge Sr Sr O O O Sr Sr Sr O O", "tags": "100011010110110101000100011010111101001101001011100110001101101100100010121122221211212212122221111112212112212121122112222121111212211211122212111111111111111111", "positions_angstrom": [[0.386, 5.212, 13.289], [0.661, 9.747, 8.141], [6.392, 0.08, 5.876], [7.056, 6.276, 7.766], [9.216, 1.611, 11.816], [6.549, 4.43, 9.598], [3.548, 4.322, 8.388], [1.109, 0.957, 12.662], [1.014, 5.761, 5.518], [1.985, 8.948, 10.379], [7.976, 10.146, 13.546], [2.032, 4.522, 5.817], [3.768, 7.216, 11.449], [7.536, 8.984, 9.732], [0.21, 8.219, 6.023], [8.581, 2.15, 9.428], [8.786, 9.761, 6.866], [3.611, 5.462, 9.509], [6.623, 9.384, 8.291], [3.448, 2.837, 9.035], [7.683, 5.137, 8.697], [3.186, 8.761, 11.547], [4.848, 4.446, 7.419], [6.923, 8.059, 5.941], [3.56, 4.6, 5.165], [9.906, 6.74, 9.441], [4.874, 4.53, 11.591], [0.083, 6.417, 7.93], [1.583, 10.176, 9.401], [8.781, 2.547, 7.891], [8.616, 7.578, 12.898], [2.457, 4.939, 11.817], [0.855, 9.811, 12.873], [2.196, 8.917, 12.919], [0.452, 0.403, 5.763], [0.569, 3.364, 11.331], [10.4, 6.648, 6.32], [6.131, 1.59, 6.444], [0.42, 6.151, 10.653], [6.886, 7.975, 10.863], [1.228, 3.154, 5.368], [0.839, 4.968, 11.762], [7.602, 1.926, 7.003], [0.953, 1.858, 6.329], [9.042, 8.215, 9.417], [5.069, 4.354, 5.812], [8.709, 5.718, 9.758], [4.208, 9.953, 11.603], [6.82, 2.645, 11.4], [2.431, 1.623, 6.939], [10.278, 2.245, 7.383], [0.286, 1.766, 11.442], [7.956, 1.547, 10.786], [3.51, 1.493, 8.131], [5.62, 2.829, 5.492], [5.017, 1.381, 7.597], [7.086, 7.16, 12.334], [6.452, 4.296, 11.209], [8.871, 6.285, 5.833], [3.714, 5.635, 11.115], [0.869, 0.978, 10.133], [7.275, 6.494, 6.174], [7.193, 5.503, 12.0], [9.076, 9.124, 13.09], [2.263, 4.556, 7.429], [8.531, 4.134, 7.759], [7.575, 10.495, 10.457], [10.399, 9.663, 6.696], [6.222, 5.468, 5.42], [3.064, 0.186, 8.94], [10.134, 9.449, 11.836], [7.186, 9.444, 6.755], [4.23, 8.378, 17.98], [3.98, 10.214, 23.822], [3.982, 1.378, 20.202], [9.029, 7.918, 19.681], [9.216, 2.567, 21.821], [7.476, 7.774, 23.777], [7.482, 10.216, 23.825], [5.727, 3.815, 23.405], [5.776, 2.49, 19.678], [7.478, 1.156, 22.3], [4.473, 3.202, 16.323], [0.473, 1.77, 20.0], [3.977, 2.521, 23.772], [0.582, 0.582, 18.186], [3.982, 6.401, 22.299], [9.229, 0.037, 22.011], [0.06, 5.493, 16.083], [3.976, 4.964, 23.83], [9.652, 9.61, 18.759], [2.222, 2.561, 21.82], [0.482, 4.961, 23.835], [9.224, 7.815, 21.819], [5.731, 0.038, 22.008], [6.998, 4.914, 16.237], [2.604, 6.139, 15.18], [9.421, 4.317, 18.674], [2.523, 2.917, 19.697], [7.351, 3.876, 20.148], [1.665, 4.366, 18.669], [5.731, 9.066, 23.397], [5.725, 2.564, 21.817], [2.924, 1.857, 15.811], [7.477, 4.966, 23.834], [9.04, 2.675, 19.717], [6.96, 2.062, 15.294], [0.472, 2.519, 23.775], [9.226, 3.816, 23.409], [5.513, 7.777, 19.587], [5.73, 5.285, 22.015], [1.885, 9.662, 18.746], [7.479, 6.404, 22.305], [1.678, 3.356, 15.153], [6.728, 3.202, 17.976], [2.232, 9.063, 23.398], [0.483, 6.398, 22.302], [7.68, 0.022, 18.216], [1.871, 7.016, 17.891], [2.238, 7.81, 21.813], [7.471, 2.522, 23.778], [3.986, 7.772, 23.77], [9.23, 5.288, 22.022], [2.443, 7.903, 19.643], [3.978, 1.152, 22.297], [0.32, 5.711, 18.036], [0.405, 6.927, 20.048], [0.971, 0.666, 16.249], [7.581, 1.279, 20.155], [0.487, 7.769, 23.769], [7.567, 9.75, 16.447], [2.23, 5.283, 22.012], [9.23, 9.067, 23.402], [2.492, 1.669, 18.115], [8.92, 6.76, 18.02], [0.48, 10.21, 23.828], [7.467, 5.164, 18.53], [3.902, 10.425, 18.498], [4.278, 3.802, 19.392], [2.227, 0.035, 22.009], [0.478, 1.151, 22.302], [2.228, 3.814, 23.405], [5.761, 0.786, 18.376], [5.731, 7.813, 21.813], [6.256, 3.304, 16.245], [5.959, 6.421, 18.126], [6.151, 7.51, 13.562], [3.774, 0.033, 16.437], [3.904, 6.548, 20.152], [3.785, 1.784, 11.905], [10.419, 9.389, 14.181], [1.292, 5.052, 14.887], [9.201, 1.124, 15.211], [7.444, 7.217, 15.736], [3.787, 1.414, 14.138], [4.057, 9.192, 20.196], [7.49, 6.562, 20.207], [3.804, 5.403, 17.464], [5.771, 10.463, 14.714], [2.371, 8.48, 15.98], [9.169, 1.511, 17.951], [7.208, 8.966, 19.397]]}, "structure_after_r2SCAN": {"cell_angstrom": [10.5, 10.5, 29.0], "elements": "O O O O O O Si O O O O Si O Si O O O O O O Si Si O O O Si O O Si Si O O Si O O O Si Si O O O Si O Si O Si O O O O O Si Si Si O O Si Si O Si O Si O Si O O O Si O O O Si O O O Hf O O O Hf Hf Hf O O O Hf Hf O O O O O O O O O O O Hf O O Hf O Hf O Hf O O Hf Hf O O Hf O O Hf Hf Hf O O O O O Hf Hf Hf O O O O O O Hf O O O Hf Hf O O Hf Hf O O Ge O O O O Sr O Ge Sr Sr O O O Sr Sr Sr O O", "tags": "100011010110110101000100011010111101001101001011100110001101101100100010121122221211212212122221111112212112212121122112222121111212211211122212111111111111111111", "positions_angstrom": [[0.178, 5.134, 13.042], [0.661, 9.747, 8.141], [6.392, 0.08, 5.876], [7.056, 6.276, 7.766], [9.192, 1.602, 11.791], [6.539, 4.391, 9.552], [3.548, 4.322, 8.388], [1.035, 0.877, 12.576], [1.014, 5.761, 5.518], [1.996, 8.913, 10.333], [7.862, 10.064, 13.199], [2.032, 4.522, 5.817], [3.695, 7.143, 11.463], [7.526, 8.96, 9.683], [0.21, 8.219, 6.023], [8.584, 2.124, 9.415], [8.786, 9.761, 6.866], [3.613, 5.47, 9.488], [6.623, 9.384, 8.291], [3.448, 2.837, 9.035], [7.683, 5.137, 8.697], [3.156, 8.697, 11.532], [4.848, 4.446, 7.419], [6.923, 8.059, 5.941], [3.56, 4.6, 5.165], [9.89, 6.749, 9.412], [4.819, 4.448, 11.532], [0.083, 6.417, 7.93], [1.585, 10.154, 9.392], [8.781, 2.547, 7.891], [8.545, 7.487, 12.7], [2.392, 4.835, 11.721], [0.768, 9.745, 12.77], [2.119, 8.858, 12.859], [0.452, 0.403, 5.763], [0.523, 3.315, 11.125], [10.4, 6.648, 6.32], [6.131, 1.59, 6.444], [0.456, 6.152, 10.531], [6.82, 7.91, 10.713], [1.228, 3.154, 5.368], [0.778, 4.906, 11.588], [7.602, 1.926, 7.003], [0.953, 1.858, 6.329], [9.029, 8.209, 9.356], [5.069, 4.354, 5.812], [8.698, 5.724, 9.758], [4.221, 9.846, 11.602], [6.774, 2.584, 11.334], [2.431, 1.623, 6.939], [10.278, 2.245, 7.383], [0.259, 1.736, 11.377], [7.938, 1.505, 10.762], [3.51, 1.493, 8.131], [5.62, 2.829, 5.492], [5.017, 1.381, 7.597], [7.013, 7.106, 12.181], [6.398, 4.229, 11.159], [8.871, 6.285, 5.833], [3.663, 5.573, 11.108], [0.858, 0.955, 10.072], [7.275, 6.494, 6.174], [7.123, 5.447, 11.921], [8.996, 9.031, 12.893], [2.263, 4.556, 7.429], [8.531, 4.134, 7.759], [7.579, 10.464, 10.392], [10.399, 9.663, 6.696], [6.222, 5.468, 5.42], [3.064, 0.186, 8.94], [10.101, 9.382, 11.669], [7.186, 9.444, 6.755], [3.986, 8.092, 17.524], [3.679, 9.88, 23.364], [3.692, 1.053, 19.75], [8.72, 7.633, 19.249], [8.916, 2.233, 21.363], [7.175, 7.44, 23.319], [7.181, 9.883, 23.367], [5.426, 3.481, 22.947], [5.477, 2.18, 19.227], [7.178, 0.822, 21.842], [4.163, 2.973, 15.945], [0.18, 1.447, 19.546], [3.677, 2.187, 23.314], [0.297, 0.289, 17.751], [3.682, 6.067, 21.841], [8.928, -0.297, 21.553], [-0.165, 5.264, 15.74], [3.676, 4.63, 23.372], [9.361, 9.314, 18.322], [1.922, 2.227, 21.362], [0.182, 4.627, 23.377], [8.923, 7.481, 21.361], [5.43, -0.296, 21.55], [6.733, 4.627, 15.804], [2.442, 5.868, 14.818], [9.121, 3.997, 18.213], [2.242, 2.599, 19.272], [7.06, 3.557, 19.704], [1.366, 4.032, 18.25], [5.431, 8.732, 22.939], [5.424, 2.23, 21.359], [2.635, 1.612, 15.44], [7.176, 4.632, 23.376], [8.743, 2.364, 19.274], [6.618, 1.843, 14.79], [0.172, 2.185, 23.317], [8.925, 3.482, 22.951], [5.232, 7.474, 19.147], [5.43, 4.951, 21.557], [1.598, 9.334, 18.219], [7.178, 6.07, 21.847], [1.391, 3.114, 14.721], [6.437, 2.893, 17.525], [1.932, 8.729, 22.94], [0.182, 6.064, 21.844], [7.39, -0.268, 17.784], [1.624, 6.687, 17.497], [1.938, 7.476, 21.355], [7.171, 2.189, 23.32], [3.685, 7.438, 23.312], [8.93, 4.955, 21.565], [2.155, 7.616, 19.224], [3.678, 0.818, 21.839], [0.05, 5.418, 17.698], [0.106, 6.618, 19.606], [0.687, 0.512, 15.831], [7.29, 0.964, 19.694], [0.187, 7.435, 23.311], [7.268, 9.486, 16.018], [1.93, 4.949, 21.554], [8.929, 8.734, 22.945], [2.223, 1.371, 17.687], [8.645, 6.471, 17.604], [0.18, 9.876, 23.37], [7.196, 4.846, 18.095], [3.622, 10.126, 18.042], [3.988, 3.489, 18.965], [1.926, -0.299, 21.551], [0.177, 0.817, 21.844], [1.928, 3.481, 22.947], [5.471, 0.491, 17.916], [5.431, 7.48, 21.355], [5.936, 3.047, 15.802], [5.721, 6.163, 17.657], [6.022, 7.493, 13.344], [3.464, -0.255, 15.99], [3.616, 6.245, 19.683], [3.826, 1.756, 11.7], [10.277, 9.25, 14.007], [1.088, 4.829, 14.593], [8.924, 1.119, 14.866], [7.141, 6.999, 15.536], [3.59, 1.244, 13.812], [3.755, 8.888, 19.744], [7.19, 6.248, 19.754], [3.553, 5.148, 17.093], [5.504, 10.145, 14.252], [2.086, 8.193, 15.642], [8.876, 1.219, 17.493], [6.919, 8.665, 18.953]]}, "run_times": ["melt and quench of 2 cells with the learned potential PET-MAD, 64 runs (162 atoms): 2,434 to 6,188 s each on 4 vCPUs (AMD EPYC, Intel Xeon).", "r²SCAN relaxation, 128 runs (162 atoms): 106 to 1,242 s each on 16 vCPUs (AMD EPYC, Intel Xeon).", "HSE06 single point, 4 runs (162 atoms): 413 to 866 s each on 16 vCPUs (AMD EPYC, Intel Xeon)."]}